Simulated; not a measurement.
{"fragment": "SiH2I", "formula": "SiH2I", "covered_by": "Br*, 12 in the cell, or 7.9 a nm²", "face": "TaSi₂(10-12)", "about": "Part of a network of reactions for the thermal atomic layer deposition of TaSi2 on itself. The slab was cut from the crystal at rev-vdW-DF2's lattice (a = 4.800, c = 6.586 Å), and is 7.6 Å thick, with its lowest 52% of atoms held and Si outermost. In rev-vdW-DF2 it had the lowest surface energy of 24 endings of 6 low-index faces that aren't polar, each in its smallest cell, at chemical potentials midway between those of the film's equilibria with its two neighbouring solids. In rev-vdW-DF2's tests of this slab with Cl, CO and an adatom, a finer k-mesh than the energies' moved an energy of adsorption by up to 0.009 eV (0.6%), a wider cell (where the site was the same) by 0.01 eV (0.7%), and more held layers by 0.06 eV (3.8%), where the percentages are of those energies' mean size.", "method": "Plane-wave PAW DFT in our DFT code. rev-vdW-DF2 made the structures and vibrations, from starts that learned potentials proposed, and r²SCAN+rVV10, optB88-vdW and RPBE are single points on those structures. optB88-vdW is close kin to rev-vdW-DF2, so their agreement shows little. RPBE has no dispersion, so it binds large fragments too weakly, to the slab and to each other. A star marks what is adsorbed. Energies are electronic, with no zero-point energy unless they say so. PET-MAD ran with D3 dispersion. The slab is Ta27Si60, with its lowest 45 atoms held, in a cell of 1.53 nm² by 25 Å, with a dipole correction. Its k-mesh is 2×2 shifted for structures and 3×3 shifted for energies, which are extrapolated from a Gaussian smearing of 0.2 eV. Each energy had a search for lower electronic states. rev-vdW-DF2's also tested for a magnet, and the other methods have spin only where it found one. In a bond or a structure the slab's atoms are marked (s) and the layer's (l), and z is from the slab's highest atom under the layer alone. Atoms count as bonded within 1.22 times the sum of their covalent radii plus 0.1 Å, and hollows of different stacking aren't told apart. Wavenumbers are with the slab held still, so by the reduced mass the stretch of a bond to one of its atoms is too low, by up to about half where that atom is much the lighter. The layer is held still too, so the stretch of a heavy atom's bond to one of its light atoms can be several times too low. The layer's copies are spectators, and whatever the equation names is added to them. Every structure has that same count, which stay whole on the slab but are arranged anew, and its energy is taken against the layer alone, as its own search arranged it, which needn't be the lowest way. What is added can squeeze the spectators into the rest of a small cell, which can cost more than on a wide face at this coverage. Only a metal atom that is added, bare or in a complex, may bond to spectators, and not if one of its ligands is their like. Any other bond to one counts as another species, and so as another step. Whether such a layer would form, or last at a process's temperature, isn't tested here.", "the_layer_alone_in_rev-vdW-DF2": {"copies_by_their_bonds": {"Br to 1 Si and 1 Ta": 6, "Br to 1 Si": 5, "Br to 1 Ta": 1}, "it_rebuilds_the_face": "It moves atoms of the slab by up to about 1.4 Å."}, "known_errors": ["Against 9 binding energies of H, O and small molecules on Ru, Rh and Ir, derived from measurements, the mean absolute error was 0.33 eV (29% of the mean size) in rev-vdW-DF2, 0.49 (43%) in r²SCAN+rVV10, 0.33 (29%) in optB88-vdW and 0.29 (25%) in RPBE. In rev-vdW-DF2, all of them were too strong. RPBE's error is mostly that of NH₃ and two alkanes, which it binds too weakly or not at all. In rev-vdW-DF2, 7 differences between them of over 0.2 eV (0.61 on average) were 25% off, and 100% had the right sign. So rev-vdW-DF2 missed our pass mark (0.2 eV and 25%, with differences under 50% off and 85% right in sign). Trends between faces are barely tested. No measured case had a halogen, a precursor or a large ligand, or was on Mo or a compound.", "That check is of clean faces. Among spectators only two values were checked, water's binding among O on Ru and CO's barrier to burning among O on Rh (with 0.44 of a layer, against the measured 0.5), and the mean absolute error was 0.18 eV (20% of the mean size) in rev-vdW-DF2, 0.33 (37%) in r²SCAN+rVV10, 0.18 (21%) in optB88-vdW and 0.27 (30%) in RPBE. These are too few for a pass.", "A lower arrangement may exist. A fragment that is no step's reactant has seldom had such a start.", "Of 161 random states and tops on covered faces, a search twice as long from another seed found one lower by over 0.1 eV for 29 (18%), by 1.12 eV at most, and only a higher one for 25. It found one for 1 of the 2 that had none.", "In 14 random cases with no spin in the narrower cells, VASP's r²SCAN+rVV10 gave the saddles' heights over their two ends within 0.008 eV of this program's on average (1.0% of their mean size), and 0.04 eV at worst."], "search": "The learned potential PET-MAD relaxed 118 starts, and then 96 changes to the lowest. Some were set aside, as it bonded to a spectator (19 starts); a spectator rose out of contact with the slab (17 starts); one of the slab's atoms left its site (9 starts); two spectators came within bonding distance (1 start); it broke up (1 start). Another learned potential relaxed the lowest again. DFT relaxed 4 of the proposed structures.", "reaction": "SiH4(g) + HI(g) → SiH2I* + 1.5 H2(g)", "its_energy_eV": {"covered": {"rev-vdW-DF2": -0.52, "r²SCAN+rVV10": -0.56, "optB88-vdW": -0.63, "RPBE": 0.56, "range": "1.19 eV, 210% of their mean size (0.11 eV without RPBE)", "signs": "differ, but only by RPBE's"}, "clean": {"rev-vdW-DF2": -1.77, "r²SCAN+rVV10": -1.87, "optB88-vdW": -1.74, "RPBE": -0.98}}, "rise_from_the_clean_face_eV": {"rev-vdW-DF2": 1.26, "r²SCAN+rVV10": 1.31, "optB88-vdW": 1.11, "RPBE": 1.53, "range": "0.42 eV, 32% of their mean size (0.20 eV without RPBE)", "signs": "agree"}, "in_rev-vdW-DF2": {"bonded": "Si to 1 Si", "bonded_on_the_clean_face": "Si to 1 Si and 1 Ta; H to 1 Ta", "bonds_to_the_slab_Å": {"Si1–Si(s)": [2.4]}, "own_bonds_Å": {"Si1–H2": 1.49, "Si1–H3": 1.48, "Si1–I4": 2.49}, "bader_charge_e": 0.06, "bader_charges_e": {"Si1": 1.78, "H2": -0.62, "H3": -0.62, "I4": -0.48}, "work_function_eV": {"the_layer_alone": 5.26, "with_it": 5.2}, "wavenumbers_cm-1": "28 48 69 131 235 348 439 698 733 848 2145 2197", "to_the_nearest_spectators_Å": ["H3–Br(l) 2.86", "H2–Br(l) 3.22", "Si1–Br(l) 3.29"], "structure_Å": "Si1 0.00 0.00 2.14; H2 0.92 -1.17 2.25; H3 0.65 1.28 2.53; I4 -1.64 -0.40 3.97; Si(s) -0.68 -0.09 -0.16; Br(l) 2.40 3.52 2.18; Br(l) 0.68 -4.38 2.20; Br(l) 3.08 0.44 1.06"}, "doubts": ["Some of these results are doubtful; see the notes after them."], "notes_on_the_results": {"doubts": ["SiH2I*, with the layer, moves an atom of the slab by about 1.95 Å, so it doesn't simply lie on the face as that was cut.", "In rev-vdW-DF2 1 of 4 starts of SiH2I* didn't stay as they were. The lowest of those moved an atom of the surface by 2.0 Å, 0.00 eV below the given state, which may be short-lived."]}, "run_times": ["a search for a fragment's layers with the learned potential PET-MAD (109 atoms): 3,110 s on 16 vCPUs (AMD EPYC).", "anneals by molecular dynamics, and relaxations with a learned potential, and not DFT (99 atoms): 97 s on one shared H100.", "relaxations with a learned potential, and not DFT, 2 runs (99 to 103 atoms): 2 s each on one shared H100.", "rev-vdW-DF2 relaxation of a slab in our DFT code, 9 runs (99 to 103 atoms): 95 to 223 s each on 16 vCPUs (AMD EPYC, Intel Xeon).", "rev-vdW-DF2 single point on a slab in our DFT code, with a search for lower electronic states, 3 runs (99 to 103 atoms): 60 to 678 s each on 16 vCPUs (AMD EPYC, Intel Xeon).", "a search for a fragment's poses with the learned potential PET-MAD (91 atoms): 237 s on 16 vCPUs (AMD EPYC).", "a search for a fragment's poses among spectators with the learned potential PET-MAD (103 atoms): 633 s on 16 vCPUs (AMD EPYC).", "r²SCAN+rVV10 single point on a slab in our DFT code, with a search for lower electronic states, 2 runs (99 to 103 atoms): 181 to 281 s each on 16 vCPUs (AMD EPYC).", "optB88-vdW single point on a slab in our DFT code, with a search for lower electronic states, 2 runs (99 to 103 atoms): 92 to 100 s each on 16 vCPUs (AMD EPYC).", "RPBE single point on a slab in our DFT code, with a search for lower electronic states, 2 runs (99 to 103 atoms): 55 to 75 s each on 16 vCPUs (AMD EPYC).", "rev-vdW-DF2 force constants of an adsorbate by finite differences in our DFT code (103 atoms): 932 s on 16 vCPUs (Intel Xeon)."]}